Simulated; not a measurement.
{"formula": "B2O3", "space_group": "P3_121", "property": "phonon spectrum", "method": {"name": "harmonic phonons by finite displacements in r²SCAN", "program": "The DFT code for the forces and phonopy 4.13 for the interpolation, with our own scripts for the force constants and sums", "known_error": "In our tests of r²SCAN on insulators without moments, the highest optical frequency at Γ, without any longitudinal shift, was typically 1.3% from the measured one (91 crystals) and the entropy at 298 K 1.2% (62), with nine in ten within about 6 and 4%, but one soft polar mode was 30% too low."}, "notes": ["The force constants are from frozen waves at 8 distinct wavevectors, on a superlattice that is at least 15 Å across.", "The LO–TO splitting is from Born charges and ε∞ found by perturbation theory with r²SCAN.", "The optical frequencies at Γ are without the shift of the longitudinal modes.", "The sums over the modes are given whether or not the crystal survives to each temperature, and leave out anharmonicity and thermal expansion.", "An instability between the calculated wavevectors could be missed, as could a weak one to a uniform strain.", "The Debye temperature is that of a Debye spectrum with the same mean frequency, and can lie far from the usual one, which rests on the sound waves.", "The dispersion's lines are in the reciprocal axes of the conventional cell, and run from Γ up to the wave that doubles the primitive cell. A point with * is interpolated, which is least sure for the lowest branches, and can make a real mode imaginary. At ζ = 0 the longitudinal modes have their shift for that direction.", "The remaining notes are on the crystal's structure and ground state.", "The gap in r²SCAN is typically 20 to 30% too narrow, by our tests."], "structure": {"cell": {"a": 4.346, "c": 8.398}, "sites": [["B", "6c", 0.1682, 0.3977, 0.8914], ["O", "3a", 0.8398, 0, "1/3"], ["O", "6c", 0.1431, 0.5454, 0.462]], "relaxed_in": "r²SCAN", "starting_structure": "a measured one from the Crystallography Open Database"}, "values": {"has_imaginary_modes": false, "highest_frequency_cm-1": 1588, "optical_frequencies_at_gamma_cm-1": [123, 125, 125, 190, 217, 217, 264, 264, 306, 306, 312, 326, 330, 543, 543, 592, 616, 616, 617, 642, 642, 695, 696, 696, 722, 732, 732, 1015, 1015, 1181, 1262, 1262, 1270, 1280, 1286, 1294, 1300, 1300, 1390, 1390, 1477, 1477], "highest_longitudinal_frequency_at_gamma_cm-1": 1588, "frequencies_at_zone_boundary_cm-1": {"A": [63, 71, 71, 101, 105, 105, 207, 207, 251, 251, 251, 269, 278, 324, 324, 434, 434, 605, 606, 612, 612, 644, 648, 648, 686, 703, 703, 719, 719, 751, 957, 1118, 1118, 1261, 1266, 1266, 1289, 1289, 1304, 1332, 1332, 1432, 1445, 1503, 1503], "L": [127, 131, 146, 166, 172, 183, 199, 203, 215, 234, 236, 266, 304, 383, 438, 501, 510, 527, 534, 564, 585, 596, 626, 631, 642, 655, 698, 700, 789, 846, 908, 969, 1095, 1264, 1275, 1282, 1318, 1320, 1339, 1376, 1400, 1411, 1465, 1484, 1505], "M": [138, 145, 151, 156, 168, 177, 187, 200, 216, 244, 246, 252, 298, 402, 434, 483, 519, 524, 539, 564, 585, 607, 615, 630, 644, 656, 688, 705, 792, 853, 900, 969, 1098, 1264, 1275, 1282, 1314, 1315, 1356, 1361, 1399, 1420, 1455, 1492, 1507]}, "dispersion_cm-1": {"(ζ, 0, 0)": {"ζ = 0": [0, 0, 0, 123, 125, 130, 190, 217, 217, 264, 264, 306, 308, 312, 326, 330, 543, 544, 592, 616, 617, 619, 642, 657, 695, 696, 722, 731, 732, 736, 1015, 1015, 1181, 1262, 1270, 1280, 1286, 1294, 1298, 1300, 1381, 1390, 1409, 1477, 1588], "ζ = 1/4*": [88, 96, 129, 136, 147, 179, 189, 221, 224, 237, 250, 282, 303, 357, 364, 395, 509, 524, 588, 594, 606, 624, 628, 646, 668, 676, 697, 710, 766, 804, 960, 1000, 1125, 1269, 1271, 1285, 1296, 1305, 1321, 1371, 1382, 1394, 1423, 1468, 1568], "ζ = 1/2": [138, 145, 151, 156, 168, 177, 187, 200, 216, 244, 246, 252, 298, 402, 434, 483, 519, 524, 539, 564, 585, 607, 615, 630, 644, 656, 688, 705, 792, 853, 900, 969, 1098, 1264, 1275, 1282, 1314, 1315, 1356, 1361, 1399, 1420, 1455, 1492, 1507]}, "(ζ, ζ, 0)": {"ζ = 0": [0, 0, 0, 123, 125, 130, 190, 217, 217, 264, 264, 306, 308, 312, 326, 330, 543, 544, 592, 616, 617, 619, 642, 657, 695, 696, 722, 731, 732, 736, 1015, 1015, 1181, 1262, 1270, 1280, 1286, 1294, 1298, 1300, 1381, 1390, 1409, 1477, 1588], "ζ = 1/3": [145, 145, 164, 164, 164, 192, 202, 202, 211, 249, 251, 251, 378, 394, 394, 467, 467, 498, 579, 584, 584, 593, 612, 612, 658, 658, 684, 755, 755, 865, 874, 1027, 1027, 1268, 1278, 1278, 1334, 1334, 1345, 1386, 1386, 1462, 1469, 1471, 1471], "ζ = 1/2": [138, 145, 151, 156, 168, 177, 187, 200, 216, 244, 246, 252, 298, 402, 434, 483, 519, 524, 539, 564, 585, 607, 615, 630, 644, 656, 688, 705, 792, 853, 900, 969, 1098, 1264, 1275, 1282, 1314, 1315, 1356, 1361, 1399, 1420, 1455, 1492, 1507]}, "(0, 0, ζ)": {"ζ = 0": [0, 0, 0, 125, 125, 128, 190, 217, 217, 264, 264, 306, 306, 312, 326, 330, 543, 543, 616, 616, 617, 642, 642, 646, 696, 696, 701, 722, 732, 732, 1015, 1015, 1185, 1262, 1262, 1270, 1281, 1286, 1300, 1300, 1390, 1390, 1477, 1477, 1512], "ζ = 1/4*": [40, 42, 46, 113, 118, 122, 198, 207, 236, 254, 271, 274, 288, 318, 327, 376, 492, 581, 611, 615, 618, 641, 646, 647, 689, 701, 703, 721, 722, 745, 974, 1066, 1163, 1261, 1264, 1268, 1284, 1295, 1302, 1303, 1362, 1415, 1460, 1492, 1510], "ζ = 1/2": [63, 71, 71, 101, 105, 105, 207, 207, 251, 251, 251, 269, 278, 324, 324, 434, 434, 605, 606, 612, 612, 644, 648, 648, 686, 703, 703, 719, 719, 751, 957, 1118, 1118, 1261, 1266, 1266, 1289, 1289, 1304, 1332, 1332, 1432, 1445, 1503, 1503]}}, "density_of_states": {"bin_width_cm-1": 100, "percent_of_modes": [1, 14, 12, 6, 5, 9, 14, 5, 2, 3, 3, 1, 7, 10, 7, 2]}, "mean_frequency_cm-1": 714, "mean_frequency_by_element_cm-1": {"B": 906, "O": 587}, "debye_temperature_of_the_mean_frequency_K": 1370, "widest_gap_cm-1": 76, "branch_groups": [{"branches": 33, "range_cm-1": [0, 1185], "kinetic_energy_percent": {"O": 70, "B": 30}}, {"branches": 12, "range_cm-1": [1261, 1588], "kinetic_energy_percent": {"B": 67, "O": 33}}], "zero_point_energy_meV_per_atom": 132.9, "vibrational_free_energy_meV_per_atom": {"50 K": 133, "100 K": 132, "200 K": 128, "298 K": 119, "600 K": 67, "1000 K": -47}, "vibrational_entropy_J_per_K_mol_atoms": {"50 K": 0.4, "100 K": 2.3, "200 K": 6.7, "298 K": 10.9, "600 K": 21.8, "1000 K": 32.4}, "isochoric_heat_capacity_J_per_K_mol_atoms": {"50 K": 1.3, "100 K": 4.2, "200 K": 8.8, "298 K": 12.3, "600 K": 18.9, "1000 K": 22.3}, "isochoric_specific_heat_at_298_K_J_per_g_K": 0.886, "mean_on_site_force_constant_N_per_m": {"B": 652, "O": 490}, "rms_displacement_along_one_axis_at_298_K_Å": {"B": 0.081, "O": 0.09}, "rms_displacement_along_one_axis_at_0_K_Å": {"B": 0.054, "O": 0.057}, "rms_displacement_by_axis_at_298_K_Å": {"B": {"c": 0.088, "perpendicular to c": 0.077}, "O": {"c": 0.099, "perpendicular to c": 0.085}}}, "measured": ["The measured heat capacity is 12.56 J/(K·mol of atoms), at 298.15 K (quoted by the CRC Handbook of Chemistry and Physics, 2000).", "The measured standard entropy is 10.8 J/(K·mol of atoms), at 298.15 K (quoted by the CRC Handbook of Chemistry and Physics, 2000).", "A measured heat capacity is at constant pressure, and so tends to lie above one at constant volume. It also includes any share of the spins and of the conduction electrons.", "A measured entropy includes any share of the spins and of the conduction electrons, and what expansion adds, which a value at a fixed volume leaves out.", "Measured on B2O3 (amorphous): Debye temperature 259 K (low-temperature limit).", "Measured on B2O3 (amorphous): Debye temperature 276 K (from elastic constants).", "Measured on B2O3 (amorphous, glass): Debye temperature 279.1 K (from elastic constants, ultrasonic).", "Measured: heat capacity 62.93 J/(mol K) (α (hexagonal), single crystal).", "Measured: standard entropy 53.97 J/(mol K) (hexagonal, 298 K).", "Measured: standard entropy 54 J/(mol K) (298.15 K, evaluated compilation).", "Measured: standard entropy 54 J/(mol K) (hexagonal, 298 K)."], "ground_state": {"method": "r²SCAN", "program": "dft", "energy_above_hull_meV_per_atom": 0, "magnetic_order": "none"}, "notes_on_the_results": {"notes": ["The zone's boundary is listed only where a wave doubles the cell. The softest mode there has 71% of its kinetic energy on O and 29% on B, and moves the atoms mostly perpendicular to c. O moves furthest."]}, "run_times": {"this_property": ["r²SCAN single point, 71 runs: from 7 s (15 atoms, 72 k-points) to 25 s (30 atoms, 36 k-points) on 4 vCPUs (AMD EPYC), summing to 19 min.", "r²SCAN single point, 70 runs: from 8 s (45 atoms, 24 k-points) to 40 s (90 atoms, 12 k-points) on 16 vCPUs, summing to 20 min.", "r²SCAN DFPT permittivity and Born charges with their ground state (15 atoms, 81 k-points, further k-points of its own for the field's response): 22 s on 4 vCPUs (Intel Xeon Platinum 8259CL).", "phonopy, phonon spectrum and thermal properties from given force constants (15 atoms): 6 s on 4 vCPUs (AMD EPYC).", "phonopy, phonon density of states from given force constants (15 atoms): 3 s on 4 vCPUs (AMD EPYC).", "phonopy, phonon dispersion from given force constants (15 atoms): 2 s on 4 vCPUs (AMD EPYC).", "Together these used 6.7 vCPU-hours."]}}